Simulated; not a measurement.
{"formula": "CdS", "space_group": "F-43m", "property": "a dopant's or impurity's charge states, levels and formation energy", "of": {"defect": "interstitial B"}, "series": ["Guests between the atoms in CdS (F-43m)", "B between the atoms in different crystals"], "results": {"r²SCAN": {"method": {"name": "r²SCAN supercell at one k-point, searched from several starting structures in PBEsol, corrected for its size, and set against HSE06's band edges, with the energies of the states that are stable or nearly so from a larger supercell of 128 atoms", "program": "VASP 6.6.1 for the supercells and the alignment of the band edges, and our DFT code for the host's permittivities, gap in HSE06 and competing phases, with our own scripts for the search, the relaxations and the size correction", "known_error": "As it's run here, against 10 measured levels of interstitials (all in Si or Ge), this method was 0.08 eV off on average, or 7% of the gap (18% at worst), where guessing mid-gap is 27% off. Any that it didn't find in the gap (2) count as at its edge. That passed our mark. The tests of the method as it's run here weren't blind: the calculation, and our rules for which values count, were refined after results on those cases had been seen, though nothing was fitted to them. Formation energies were checked only for 8 interstitial 3d metals in Si, and were 0.43 eV (16%) from measured ones on average, and mostly too low.", "formation_energies": "They are VASP's, all lowered by 0.04 eV, which is our DFT code's difference from it on single points at a charge of +3, each with its own elements. That is because VASP's PAW files here are lighter."}, "values": {"host_band_gap_in_HSE06_eV": 2.11, "stable_charges": [3, 1, 0], "transition_levels": [{"charges": "+3/+1", "above_valence_band_eV": 1.46, "below_conduction_band_eV": 0.65}, {"charges": "+1/0", "above_valence_band_eV": 2.05, "below_conduction_band_eV": 0.06}], "formation_energy_with_fermi_level_at_valence_band_top_eV": {"+3": -1.12, "+1": 1.79, "0": 3.84, "-1": 6.34}, "formation_energy_with_fermi_level_in_mid_gap_eV": 2.04, "growth_for_these_energies": {"favours_the_defect": "most", "chemical_potentials_from_elements_at_0_K_eV": {"B": -0.1}, "in_equilibrium_with": ["elemental Cd", "solid B₆S from our own calculations"]}, "unpaired_electrons": {"+3": 0, "+1": 0, "0": 1}}, "bader_charges": {"method": "Bader's partition of r²SCAN's density in our DFT code, on VASP's structures and spins, in units of e. They are usually much smaller than formal charges.", "by_the_cell's_charge": {"+3": {"guest": 1.74, "nearest_neighbours": [{"element": "S", "count": 3, "mean_charge": -1.11, "in_the_perfect_crystal": -0.94}]}, "+1": {"nearest_neighbours": [{"element": "S", "count": 1, "mean_charge": -1.23, "in_the_perfect_crystal": -0.94}]}, "0": {"guest": 0.52, "nearest_neighbours": [{"element": "S", "count": 1, "mean_charge": -1.19, "in_the_perfect_crystal": -0.94}]}}}, "second_code": {"method": "Our DFT code repeated the stable states in r²SCAN as single points on VASP's structures and spins, with its own PAW files and its own energies of the elements. It then searched each for a lower electronic state, with the spin free and the atoms held. The structures, the band edges, any change in a larger supercell and any hydrogen-like estimate are taken from the first calculation, so those aren't checked.", "levels_above_valence_band": {"(+3/+1)": {"VASP_eV": 1.46, "dft_eV": 1.48, "difference_as_percent_of_the_gap": 1.0}, "(+1/0)": {"VASP_eV": 2.05, "dft_eV": 2.06, "difference_as_percent_of_the_gap": 0.8}}, "formation_energy_from_the_elements_in_mid_gap": {"VASP_eV": 1.99, "dft_eV": 1.94, "difference_as_percent": -2.2}, "search_by_charge": {"+3": "It found no state more than 0.05 eV lower.", "+1": "It found no state more than 0.05 eV lower.", "0": "It found no state more than 0.05 eV lower."}}}, "HSE06": {"method": {"name": "HSE06 supercell at one k-point, with the atoms relaxed from where r²SCAN left them after a search in PBEsol, and corrected for its size, with r²SCAN's changes of energy in a larger supercell of 128 atoms", "program": "Our DFT code, after the semilocal runs in VASP 6.6.1, with our own scripts for the search, the relaxations and the size correction", "known_error": "As it's run here, against 9 measured levels of interstitials (all in Si or Ge), this method was 0.13 eV off on average, or 12% of the gap (28% at worst), where guessing mid-gap is 26% off. Any that it didn't find in the gap (2) count as at its edge. That missed our pass mark, since it lacked over a fifth of the levels. It gave no value for 1 more. The tests of the method as it's run here weren't blind: the calculation, and our rules for which values count, were refined after results on those cases had been seen, though nothing was fitted to them."}, "values": {"host_band_gap_eV": 2.11, "stable_charges": [3, 1, 0], "transition_levels": [{"charges": "+3/+1", "above_valence_band_eV": 1.58, "below_conduction_band_eV": 0.52}, {"charges": "+1/0", "rests_on": "a hydrogen-like model with r²SCAN's band mass", "above_valence_band_eV": 2.08, "below_conduction_band_eV": 0.03, "kind": "shallow donor"}]}}, "DD-RSH-CAM": {"method": {"name": "DD-RSH-CAM supercell at one k-point, with the atoms relaxed from where r²SCAN left them after a search in PBEsol, and corrected for its size, with r²SCAN's changes of energy in a larger supercell of 128 atoms", "program": "Our DFT code, after the semilocal runs in VASP 6.6.1, with our own scripts for the search, the relaxations and the size correction", "known_error": "As it's run here, against 9 measured levels of interstitials (all in Si or Ge), this method was 0.23 eV off on average, or 20% of the gap (54% at worst), and mostly too high, where guessing mid-gap is 26% off. Any that it didn't find in the gap (2) count as at its edge. That missed our pass mark, since it lacked over a fifth of the levels. It gave no value for 1 more. The tests of the method as it's run here weren't blind: the calculation, and our rules for which values count, were refined after results on those cases had been seen, though nothing was fitted to them."}, "values": {"host_band_gap_eV": 2.68, "stable_charges": [3, 1, 0], "transition_levels": [{"charges": "+3/+1", "above_valence_band_eV": 1.96, "below_conduction_band_eV": 0.72}, {"charges": "+1/0", "above_valence_band_eV": 2.61, "below_conduction_band_eV": 0.07}]}}}, "formation_energy_from_the_elements_in_mid_gap": {"about": "The guest comes from its element at 0 K, and any atom that it replaces returns to its own, so no compound limits their chemical potentials. The Fermi level is in the middle of HSE06's gap, and each method has its own lowest charge there. The elements have r²SCAN's structures and magnetic orders in each method, but for weak moments and moves worth under 0.05 eV, and any change that r²SCAN found in a larger supercell is added in each. Unless it's noted otherwise, the r²SCAN and rev-vdW-DF2 values are VASP's, shifted by our DFT code's difference from it on single points in r²SCAN. The HSE06 value comes from the same code and supercells as its levels, with no dispersion forces. The rev-vdW-DF2 value comes from single points in VASP on r²SCAN's structures and spins, at each charge within 0.5 eV of the lowest in r²SCAN. HSE06's and rev-vdW-DF2's formation energies haven't been checked against measurements.", "r²SCAN": {"program": "VASP, shifted towards our DFT code", "charge": 3, "energy_eV": 1.94}, "HSE06": {"program": "our DFT code", "charge": 3, "energy_eV": 1.83, "by_charge_with_fermi_level_at_valence_band_top_eV": {"+3": -1.33, "+1": 1.83}}, "rev-vdW-DF2": {"program": "VASP, shifted towards our DFT code", "charge": 3, "energy_eV": 1.97}, "agreement": {"on_the_sign": "they agree", "spread_eV": 0.14, "spread_as_percent_of_the_mean_size": 7}}, "explaining_quantities": {"about": "These are for the first supercell, and the charges that came out stable, except those whose energy is only an estimate. Each functional relaxes from the last one's structure, and stops once it's predicted to gain under 8 meV more (16 in r²SCAN, after its first step), so distances may be a few hundredths of an Å off its own minimum, or still the last one's. One k-point can split bonds that should be equal, by as much as 6% for a soft centre in a narrow gap, and so a splitting of that size doesn't show a real distortion. A guest's move off its site may be false too. Orbitals are Kohn–Sham ones at the supercell's one k-point, which misses the band edges, and count from that functional's own valence-band top with no correction for the cell's charge, so they aren't transition levels. The nearest atoms needn't all be bonded.", "host_band_edges_on_r²SCAN's_structure_with_the_mean_potentials_aligned": {"r²SCAN": {"valence_band_top_eV": 0.0, "conduction_band_bottom_eV": 1.54}, "HSE06": {"valence_band_top_eV": -0.38, "conduction_band_bottom_eV": 1.72}}, "host_static_permittivity_in_r²SCAN_principal_values": [9.1, 9.1, 9.1], "r²SCAN": {"moments_and_shares": "within VASP's atomic spheres", "by_charge": {"+3": {"nearest_atoms_Å": {"S": [1.84, 1.84, 1.84], "Cd": [2.98]}, "largest_move_of_a_host_atom_Å": 0.61, "the_cell's_moment_μB": 0, "highest_filled_orbital": {"eV": -0.15, "percent_on_the_guest": 0}, "lowest_empty_orbital": {"eV": 2.25, "percent_on_the_guest": 1}}, "+1": {"nearest_atoms_Å": {"S": [1.66], "Cd": [2.19, 3.1, 3.14]}, "largest_move_of_a_host_atom_Å": 1.2, "the_cell's_moment_μB": 0, "highest_filled_orbital": {"eV": -0.1, "percent_on_the_guest": 1}, "lowest_empty_orbital": {"eV": 2.38, "percent_on_the_guest": 5}}, "0": {"no_atom_moved_in_this_functional": true, "nearest_atoms_Å": {"S": [1.71], "Cd": [2.23, 2.29, 3.28]}, "largest_move_of_a_host_atom_Å": 1.43, "the_cell's_moment_μB": 1, "moment_on_the_guest_μB": 0.16, "highest_filled_orbital": {"eV": 1.42, "percent_on_the_guest": 23}, "lowest_empty_orbital": {"eV": 2.19, "percent_on_the_guest": 14}}}}, "HSE06": {"moments_and_shares": "Hirshfeld's and Voronoi's, in our DFT code", "by_charge": {"+3": {"nearest_atoms_Å": {"S": [1.83, 1.84, 1.84], "Cd": [2.98]}, "largest_move_of_a_host_atom_Å": 0.61, "the_cell's_moment_μB": 0, "highest_filled_orbital": {"eV": -0.18, "percent_on_the_guest": 0}, "lowest_empty_orbital": {"eV": 2.87, "percent_on_the_guest": 1}}, "+1": {"nearest_atoms_Å": {"S": [1.66], "Cd": [2.2, 3.11, 3.15]}, "largest_move_of_a_host_atom_Å": 1.19, "the_cell's_moment_μB": 0, "highest_filled_orbital": {"eV": -0.14, "percent_on_the_guest": 1}, "lowest_empty_orbital": {"eV": 3.0, "percent_on_the_guest": 3}}}}, "DD-RSH-CAM": {"moments_and_shares": "Hirshfeld's and Voronoi's, in our DFT code", "by_charge": {"+3": {"nearest_atoms_Å": {"S": [1.83, 1.83, 1.83], "Cd": [2.98]}, "largest_move_of_a_host_atom_Å": 0.62, "the_cell's_moment_μB": 0, "highest_filled_orbital": {"eV": -0.2, "percent_on_the_guest": 0}, "lowest_empty_orbital": {"eV": 3.45, "percent_on_the_guest": 1}}, "+1": {"nearest_atoms_Å": {"S": [1.66], "Cd": [2.22, 3.11, 3.14]}, "largest_move_of_a_host_atom_Å": 1.19, "the_cell's_moment_μB": 0, "highest_filled_orbital": {"eV": -0.15, "percent_on_the_guest": 1}, "lowest_empty_orbital": {"eV": 3.61, "percent_on_the_guest": 4}}, "0": {"nearest_atoms_Å": {"S": [1.71], "Cd": [2.25, 2.31, 3.29]}, "largest_move_of_a_host_atom_Å": 1.41, "the_cell's_moment_μB": 1, "moment_on_the_guest_μB": 0.25, "highest_filled_orbital": {"eV": 1.67, "percent_on_the_guest": 30}, "lowest_empty_orbital": {"eV": 3.5, "percent_on_the_guest": 15}}}}}, "structure": {"host": {"relaxed_in": "r²SCAN", "relaxed_by": "our DFT code", "cell": {"a": 5.878}, "sites": [["Cd", "4a", 0, 0, 0], ["S", "4c", 0.25, 0.25, 0.25]], "starting_structure": "a measured one from the Crystallography Open Database"}, "defect_in_r²SCAN": {"supercell_vectors_Å": [[-8.816, 0.0, 8.816], [0.0, 8.816, 8.816], [-8.816, 8.816, 0.0]], "the_16_nearest_atoms_from_the_guest_by_charge_Å": {"+3": [["S", -0.77, -0.8, -1.46], ["S", 1.47, -0.78, 0.78], ["S", -0.81, 1.45, 0.8], ["Cd", 0.45, -2.92, -0.4], ["Cd", 0.4, 0.41, 2.93], ["Cd", -2.93, 0.38, -0.43], ["S", 1.97, 1.92, -1.97], ["Cd", 0.52, 3.39, -0.53], ["Cd", 0.53, 0.49, -3.44], ["Cd", 3.45, 0.5, -0.53], ["S", -1.11, -1.16, 4.06], ["S", -4.06, -1.17, 1.11], ["S", -1.09, -4.1, 1.1], ["Cd", -2.53, -2.58, 2.53], ["S", -4.05, 1.89, -1.97], ["S", 1.96, 1.9, 4.06]], "+1": [["S", -1.01, -0.81, 1.04], ["Cd", 1.24, 1.31, -1.24], ["Cd", -2.06, -1.89, -1.34], ["Cd", 1.36, -1.9, 2.09], ["Cd", -2.08, 1.58, 2.09], ["S", 2.69, -0.17, -2.68], ["S", 2.63, 2.76, 0.3], ["S", -0.29, 2.77, -2.62], ["S", -0.27, -3.07, -2.6], ["S", 2.62, -3.07, 0.29], ["S", -3.25, -0.12, -2.61], ["S", 2.63, -0.12, 3.27], ["S", -3.26, 2.8, 0.28], ["S", -0.27, 2.79, 3.27], ["Cd", 4.13, -1.59, -1.17], ["Cd", 1.19, -1.59, -4.12]], "0": [["S", 0.34, 1.64, 0.34], ["Cd", -1.38, -1.07, -1.38], ["Cd", 1.35, -1.26, 1.35], ["Cd", -1.8, 2.12, 1.74], ["Cd", 1.75, 2.12, -1.81], ["S", -2.93, -2.59, -0.01], ["S", -0.01, -2.58, -2.93], ["S", 2.92, -2.66, -0.07], ["S", -0.07, -2.66, 2.92], ["S", 2.85, 0.28, 2.85], ["S", -2.93, 0.28, -2.94], ["S", -2.98, 0.28, 2.93], ["S", 2.94, 0.28, -2.98], ["S", -0.05, 3.31, -3.06], ["S", -3.06, 3.31, -0.05], ["S", -0.04, 3.38, 3.05]]}}}, "notes": {"on all the methods": ["Charges from +3 to −1 were calculated, in a supercell of 54 atoms whose images lie 12.5 Å apart. There, at one mean-value k-point, away from Γ, VASP relaxed 101 defect structures with PBEsol, and then, with r²SCAN, the best at each charge that the defect held. A relaxation stops, often at its first step in the second functional, once it is predicted to gain under 4 meV more in the first or 8 meV in the second (16 after its first step), and that gain is counted. One that runs out of steps may have up to 50 meV left. The size correction (after Kumagai and Oba) uses a static permittivity of 9.1. Of the structures in PBEsol, 48 began from random places, at charges of +3, +1, 0 and −1, and eleven of these came to no usable end. Where PBEsol left other forms near the best there, the lowest few were relaxed in r²SCAN too. Last, eleven in PBEsol began from the best structure of a nearby charge. That stage, with its finds carried to nearby charges, lowered the first supercell's own state by 0.09 eV at +1.", "Only its likeliest places and some random ones were calculated, so a lower one may have been missed.", "A guest that takes a host atom's site, and leaves that atom between the others, can count as this defect too, but the search often misses such forms. The values aren't compared with those of the two as separate defects, which may cost less.", "Only the nearest neighbours are listed, so longer bonds may be left out.", "Every value leaves out spin–orbit coupling, which in r²SCAN narrows the host's gap by 0.02 eV (1%).", "The host was relaxed with its symmetry kept. On a coarser k-mesh that both codes took, VASP's gap with the supercell's PAW files differs from our DFT code's in HSE06 by −0.006 eV (−0.3%), and in DD-RSH-CAM by +0.008 eV (+0.3%).", "DD-RSH-CAM's share of exact exchange comes from the electronic permittivity in r²SCAN, and wasn't made self-consistent. Fitted to the screening in the random-phase approximation on r²SCAN's bands, its inverse range is 1.23 Å⁻¹.", "The search can still miss a lower structure. In 91 settled defects of a random sample, twelve further random starting structures at each charge that they held lowered the least energy at some Fermi level by over 0.1 eV in 11, in r²SCAN's first supercell. The median of those falls was 0.4 eV (17% of the gap), and the largest 1.9 eV. Counting unstable charges too, 27 of 424 states fell by over 0.1 eV. This record's values include no such further random structures.", "At a charge of +1, the stage with random starts replaced the search's earlier state, for a gain of under 0.5 eV. That earlier state didn't go on to any larger supercell or hybrid, where it could be the lower. ", "To scale any error here, 0.1 eV is 4.7% of this crystal's gap in HSE06. The tests and other runs of ours that the methods' notes cite mostly used earlier builds of the programs."], "on r²SCAN": ["Aligned by the mean electrostatic potential, HSE06's valence-band top lies 0.39 eV below r²SCAN's, and its conduction-band bottom 0.18 eV above r²SCAN's, whose gap is 1.54 eV with the supercell's settings. Unless it is said below, a deep level stays put while those edges move, so its depth changes by that edge's shift.", "With r²SCAN, VASP also relaxed the states that are stable or nearly so in a larger supercell, of 128 atoms whose images lie 16.6 Å apart, and corrected them likewise. That changed their energies by −0.12 eV at +3, −0.05 eV at +2, −0.06 eV at +2 with the electron trapped, −0.04 eV at +1 and −0.04 eV at 0. The results include those changes, while the structures and the relaxation that follows a capture are the first cell's. Any other charge takes the change of the nearest one that was repeated without a trapped carrier. Counting from the valence-band top, the first cell alone gave (+3/+1) at 1.41 eV; (+1/0) at 2.05 eV. A still larger cell might move the formation energy by up to as much again, either way.", "The level (+3/+1) takes more than one electron at once (negative U), and there the charge +2 lies 0.36 eV higher with its electron self-trapped (and its self-interaction taken out). No negative state was found to be stable in the gap (though the crossing (0/−1) lies only 0.39 eV inside the conduction band).", "At a charge of +3, it has 3 S at 1.84 Å. At a charge of +1, it has 1 S at 1.66 Å, and one S atom has moved 1.2 Å away from it. At a charge of 0, with one unpaired electron and 81% of the atoms' spin on one B, one S and two Cd, it has 1 S at 1.71 Å, and one S atom has moved 1.4 Å away from it.", "At a charge of −1 it or the atoms near it can rearrange, but the best such structure that was found misses being stable by 0.39 eV where it comes nearest: it has 1 S at 1.77 Å, and one S atom has moved 1.8 Å away from it.", "From its element at 0 K, whatever else that would form, it costs 0.09 eV less.", "The following capture's numbers are only for information, and aren't settled, since one of its two states is never stable. At a charge of +2 the defect can capture a hole from the valence-band top, which frees 1.82 eV. The atoms then move, by 3.9 amu^½ Å in mass-weighted distance, and give 0.82 eV to phonons, so the emission peaks at 1.00 eV. Of that relaxation, 0.21 eV is the correction for the cell's size, mostly for the ions' polarisation beyond it. The motion and its forces are only those within the cell. By the forces that set off that motion, the phonons' mean energy is 49 meV, and so the Huang–Rhys factor is 17. That makes the band 0.47 eV wide at half its height in the cold, and 0.55 eV at 300 K. The two states' parabolas cross 0.31 eV up, which is the classical barrier to capture without light. Any error in HSE06's gap passes into these energies. This capture is at the level (+3/+2), 1.82 eV above the valence-band top and 0.28 eV below the conduction-band bottom. That isn't among the levels above, since the state at a charge of +2 misses being stable by 0.36 eV where it comes nearest. In that state the electron traps itself. 41% of its orbital is on one B, with 20% in all on three S nearby. The B's 3 bonds to S, of 1.84 Å, lengthen by 0.07 Å. The B moves 0.26 Å out of the plane of those three.", "With the Fermi level at the valence-band top, the formation energy is 0.70 eV at a charge of +2. By these runs that charge is never stable.", "With the Fermi level less than 0.37 eV above the valence-band top its energy is below zero, so it would form until it had pushed the Fermi level back.", "The size correction reaches 1.6 eV in the first supercell, so the energy at a charge of +3 is less sure.", "The chemical potentials rest on energies at 0 K in r²SCAN, by our DFT code, of the elements, the host and any competing phases, each relaxed within its symmetry and searched for lower magnetic states in small cells. Those phases were picked from lists of known and predicted crystals by earlier calculations and learned potentials' estimates, so one may have been missed. Unmeasured cells that seem to be only the host with a little of the guest weren't counted.", "The potentials depend on a compound of which our lists have no measured structure. If it isn't really so stable, the defect would usually cost less."], "on HSE06": ["Our DFT code then relaxed the perfect cell and six of the defect's structures in HSE06, on the same lattice. The perfect cell's atoms hardly moved. The valence-band top is the perfect cell's highest level, moved by HSE06's step from its k-point to the true top, and the gap of 2.1 eV is HSE06's by our DFT code.", "At each structure's end our DFT code searched for a lower electronic state, with the net spin free. The atoms were held in that search, so it can miss a state that is lower only once they have moved. For the states that count it found none more than 0.03 eV lower.", "With r²SCAN, VASP also relaxed the states that are stable or nearly so in a larger supercell, of 128 atoms whose images lie 16.6 Å apart, and corrected them likewise. That changed their energies by −0.12 eV at +3, −0.06 eV at +2, −0.04 eV at +1 and −0.04 eV at 0. HSE06 wasn't run in that cell, and its energies at those charges are given the same changes. Any other charge takes the change of the nearest one that was repeated without a trapped carrier. Where its own electron is spread and not trapped, that state takes the change of the one without it.", "As the Fermi level rises through the gap, the defect's charge goes from +3 to +1, then 0. (+3/+1) lies 1.58 eV above the valence-band top and 0.52 eV below the conduction-band bottom. It takes more than one electron at once (negative U), and there the charge +2 lies 0.50 eV higher. (+1/0) is shallow: no deeper state of its electron was found, and a hydrogen-like model with a calculated band mass of 0.17 free-electron masses binds it by roughly 0.027 eV. No negative state was found to be stable in the gap (though the crossing (+1/−1) lies only 0.28 eV inside the conduction band).", "Counting from the valence-band top, the study from r²SCAN's energies, in the same gap, has (+3/+1) at 1.46 eV; (+1/0) at 2.05 eV.", "At a charge of +3, it has 3 S at 1.84 Å. At a charge of +1, it has 1 S at 1.66 Å, and one S atom has moved 1.2 Å away from it.", "At a charge of −1 it can rearrange, but the best such structure that was found misses being stable by 0.58 eV where it comes nearest: it has 1 S at 1.77 Å, and one S atom has moved 1.8 Å away from it.", "The defect's own relaxation in HSE06 gained 0.01 eV at +3, 0.01 eV at +2, 0.01 eV at +1, 0.01 eV at 0 and 0.01 eV at −1.", "A shallow level's depth isn't the hybrid's own, since the model takes the mass and permittivity that the study in r²SCAN used."], "on DD-RSH-CAM": ["Our DFT code then relaxed the perfect cell and six of the defect's structures in DD-RSH-CAM, on the same lattice. The perfect cell's atoms hardly moved. The valence-band top is the perfect cell's highest level, moved by DD-RSH-CAM's step from its k-point to the true top, and the gap of 2.7 eV is DD-RSH-CAM's by our DFT code. DD-RSH-CAM's share of exact exchange falls from 100% at short range to 18% at long range, which is the inverse of the crystal's electronic permittivity, and is half way between at 0.4 Å.", "At each structure's end our DFT code searched for a lower electronic state, with the net spin free. The atoms were held in that search, so it can miss a state that is lower only once they have moved. For the states that count it found none more than 0.03 eV lower.", "With r²SCAN, VASP also relaxed the states that are stable or nearly so in a larger supercell, of 128 atoms whose images lie 16.6 Å apart, and corrected them likewise. That changed their energies by −0.12 eV at +3, −0.06 eV at +2, −0.04 eV at +1 and −0.04 eV at 0. DD-RSH-CAM wasn't run in that cell, and its energies at those charges are given the same changes. Any other charge takes the change of the nearest one that was repeated without a trapped carrier. Where its own electron is spread and not trapped, that state takes the change of the one without it.", "As the Fermi level rises through the gap, the defect's charge goes from +3 to +1, then 0. (+3/+1) lies 1.96 eV above the valence-band top and 0.72 eV below the conduction-band bottom. It takes more than one electron at once (negative U), and there the charge +2 lies 0.50 eV higher. (+1/0) lies 2.61 eV above the valence-band top and 0.07 eV below the conduction-band bottom. No negative state was found to be stable in the gap (though the crossing (0/−1) lies only 0.36 eV inside the conduction band).", "Counting from the valence-band top, the study from r²SCAN's energies, in HSE06's gap of 2.1 eV, has (+3/+1) at 1.46 eV; (+1/0) at 2.05 eV. That puts (+3/+1) 0.65 eV and (+1/0) 0.06 eV below HSE06's conduction-band bottom.", "At a charge of +3, it has 3 S at 1.83 Å. At a charge of +1, it has 1 S at 1.66 Å, and one S atom has moved 1.2 Å away from it. At a charge of 0, with one unpaired electron and 80% of the atoms' spin on one S, one B and two Cd, it has 1 S at 1.71 Å, and one S atom has moved 1.4 Å away from it.", "At a charge of −1 it can rearrange, but the best such structure that was found misses being stable by 0.36 eV where it comes nearest: it has 1 S at 1.77 Å, and one S atom has moved 1.9 Å away from it.", "The defect's own relaxation in DD-RSH-CAM gained 0.01 eV at +3, 0.01 eV at +2, 0.02 eV at +1, 0.02 eV at 0 and 0.01 eV at −1.", "The following capture's numbers are only for information, and aren't settled, since one of its two states isn't counted as stable. At a charge of +1 the defect can capture a hole from the valence-band top, which frees 1.46 eV. Its luminescence isn't settled, since with the atoms held the charge of +2 didn't stay on the defect, so these numbers are only for information. The atoms then rearrange, by 14.4 amu^½ Å in mass-weighted distance, and give 1.69 eV to phonons, which is more than that, so it gives off no light. Of that relaxation, 0.09 eV is the correction for the cell's size, mostly for the ions' polarisation beyond it. The motion and its forces are only those within the cell. An atom moves by 1.5 Å or more, even to the nearest copy of the final structure. Any error in DD-RSH-CAM's gap passes into these energies. So this capture's relaxation may include a step from one well to another, which one pair of parabolas doesn't describe, and no phonon energy, Huang–Rhys factor, barrier or width is given. This capture is at the level (+2/+1), 1.46 eV above the valence-band top and 1.22 eV below the conduction-band bottom. That isn't among the levels above, since the state at a charge of +2 misses being stable by 0.50 eV where it comes nearest. In that state, with one unpaired electron and 40% of the atoms' spin on one B, it has 3 S at 1.90 Å."]}, "run_times": ["HSE06 single point, with a search for lower states, in our DFT code (54 atoms): 151 s on 8 vCPUs (AMD EPYC).", "HSE06 relaxation, with a search for lower states, in our DFT code, 7 runs (54 to 55 atoms): 115 to 898 s each on 8 vCPUs (AMD EPYC, Intel Xeon).", "HSE06 band edges of the host in our DFT code (2 atoms): 5 s on 16 vCPUs (AMD EPYC).", "DD-RSH-CAM single point, with a search for lower states, in our DFT code, 2 runs (54 to 55 atoms): 269 to 719 s each on 8 vCPUs (Intel Xeon).", "DD-RSH-CAM relaxation, with a search for lower states, in our DFT code, 8 runs (54 to 55 atoms): 133 to 1,482 s each on 8 vCPUs (AMD EPYC, Intel Xeon).", "DD-RSH-CAM band edges of the host in our DFT code (2 atoms): 7 s on 16 vCPUs (AMD EPYC).", "HSE06 single point of a reference in our DFT code (12 atoms): 18 s on 8 vCPUs (AMD EPYC).", "r²SCAN single point, with a search for lower states, in our DFT code, 4 runs (54 to 55 atoms): 44 to 94 s each on 8 vCPUs (AMD EPYC, Intel Xeon).", "r²SCAN single point of a reference in our DFT code (12 atoms): 3 s on 8 vCPUs (AMD EPYC)."]}